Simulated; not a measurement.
{"formula": "Zn2TeSe", "space_group": "Cm", "property": "self-trapping of a carrier as a small polaron", "of": {"carrier": "electron"}, "method": {"name": "r²SCAN+rVV10 supercell at one k-point, searched from several distortions in PBEsol, with the carrier's self-interaction avoided by taking its energy from an orbital of the distorted, neutral cell and its forces from a run with a twentieth of it", "program": "VASP 6.6.1, with our DFT code for the permittivities", "known_error": "In 34 cases in oxides and halides, of which only three were free holes, it agreed with measurement on whether a carrier traps itself."}, "notes": ["A starting distortion around a single atom was calculated for Zn, and for no other element. A lower state may have been missed, since the starting structures covered three of the four sites of Zn.", "Only a few of the crystal's bonds and sites were distorted, so a trap elsewhere isn't ruled out.", "The values leave out spin–orbit coupling.", "The remaining notes are on the crystal's structure and ground state.", "The gap in r²SCAN+rVV10 is typically 20 to 30% too narrow, by our tests.", "With spin–orbit coupling a gap in r²SCAN+rVV10 is usually too narrow, so it needn't be nearer the real one than the gap without."], "caution": "Some of these results are doubtful; see the notes after them.", "values": {"trapping_energy_eV": 0.0}, "structure": {"cell": {"a": 13.736, "b": 4.154, "c": 7.17, "beta": 100.22}, "sites": [["Zn", "2a", 0, 0, 0], ["Zn", "2a", 0.2363, 0, 0.7482], ["Zn", "2a", 0.4827, 0, 0.4668], ["Zn", "2a", 0.7463, 0, 0.2215], ["Te", "2a", 0.4301, 0, 0.8009], ["Te", "2a", 0.6761, 0, 0.54], ["Se", "2a", 0.1819, 0, 0.0543], ["Se", "2a", 0.9276, 0, 0.2906]], "relaxed_in": "r²SCAN+rVV10", "starting_structure": "a calculated one from the Alexandria database"}, "ground_state": {"method": "r²SCAN+rVV10", "program": "our DFT code", "energy_above_hull_meV_per_atom": 18, "magnetic_order": "none"}, "notes_on_the_results": {"notes": ["The supercell has 48 atoms, and its images lie 11.0 Å apart. In that cell, at one mean-value k-point, away from Γ, VASP relaxed four starting distortions with PBEsol, in which none bound the electron, and then the likeliest of them with r²SCAN+rVV10. In r²SCAN+rVV10, at that k-point, the undistorted cell's lowest empty orbital is 48% on Zn, 31% on Se and 22% on Te, counting only what lies within spheres about the atoms, which would miss much of it if it is s-like.", "No self-trapped electron was found. From the likeliest starting structure it spread too far to count as localised in both functionals, even when the forces that it exerts on the atoms were artificially increased. So the trapping energy is given as 0. A large polaron, wider than the cell, isn't ruled out.", "Another form of this crystal is 4 meV per atom lower, so this one may be unstable to a distortion that this supercell can't hold."]}, "run_times": {"this_property": ["Our DFT code, r²SCAN single point, 2 runs (8 atoms): 9 s (60 k-points) and 20 s (192 k-points) on 4 vCPUs (AMD EPYC).", "Our DFT code, r²SCAN single point with band energies, 3 runs (8 atoms, 60 k-points): from 11 s (bands at 15 k-points) to 27 s (bands at 108 k-points) on 4 vCPUs (AMD EPYC), summing to 49 s.", "Our DFT code, r²SCAN DFPT Γ-point phonons, permittivity and Born charges with their ground state (8 atoms, 80 k-points, 480-point k-mesh for the density and further k-points of its own for the field's response): 2.2 min on 16 vCPUs (AMD EPYC)."]}}